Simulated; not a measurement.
{"formula": "Bi3Te", "space_group": "Pmmn", "property": "plasma frequency and Fermi velocity", "method": {"name": "r²SCAN+rVV10", "program": "The DFT code and BoltzTraP2 26.3.1", "known_error": "In our tests on 28 metals, its plasma frequencies missed the measured ones by 13% in the median and were mostly too high, most of all in the magnets Fe and FeSn, at 1.7 and 2.6 times the measured."}, "notes": ["The sums over the Fermi surface are at 300 K, without spin–orbit coupling. The plasma frequency is Drude's, unscreened. All electrons are taken to have one mean free path λ, which isn't calculated. Correlations that make electrons heavier are left out."], "caution": "Some of these results are doubtful; see the notes after them.", "values": {"plasma_frequency_eV": 8.92, "rms_fermi_velocity_1e5_m_per_s": 12.0, "resistivity_times_mean_free_path_1e-16_ohm_m2": 7.88, "lowest_plasma_frequency_eV": 8.28, "highest_plasma_frequency_eV": 9.24, "resistivity_times_mean_free_path_along_best_axis_1e-16_ohm_m2": 7.42, "resistivity_times_mean_free_path_along_worst_axis_1e-16_ohm_m2": 8.96}, "structure": {"origin_choice": 2, "cell": {"a": 4.575, "b": 6.436, "c": 9.111}, "sites": [["Bi", "2a", 0.25, 0.25, 0.124], ["Bi", "2a", 0.25, 0.25, 0.6281], ["Bi", "2b", 0.25, 0.75, 0.125], ["Te", "2b", 0.25, 0.75, 0.6248]], "relaxed_in": "r²SCAN+rVV10", "starting_structure": "a calculated one from the Alexandria database"}, "ground_state": {"method": "r²SCAN+rVV10", "program": "dft", "energy_above_hull_meV_per_atom": 104, "magnetic_order": "none"}, "notes_on_the_results": {"notes": ["The plasma frequency is 9.24 eV along a, 9.21 along c and 8.28 along b, with a root mean square of 8.92. On their own k-mesh, these sums have 0.71 states per eV and atom at the Fermi level.", "The resistivity times λ is 7.42 × 10⁻¹⁶ Ω m² along a, 7.44 along c and 8.96 along b, with a harmonic mean of 7.88.", "A check of the slopes at some points suggests that the interpolation makes the plasma frequency about 3% too low.", "The remaining notes are on the crystal's structure and ground state.", "Spin–orbit coupling takes the ground state's density of states at the Fermi level from 0.67 to 0.48 per eV per atom. So large a change may come from a sharp peak, and is then unreliable."]}, "run_times": {"this_property": ["r²SCAN+rVV10 single point with band energies, 23 runs (8 atoms, 180 k-points): from 10 s (bands at 60 k-points) to 51 s (bands at 1,857 k-points) on 16 vCPUs (AMD EPYC), summing to 13 min.", "BoltzTraP2, band interpolation and Boltzmann transport, 5 runs (8 atoms): from 19 s (10 bands, 60 irreducible k-points) to 46 s (10 bands, 2,300 irreducible k-points) on 4 vCPUs (AMD EPYC), summing to 2.1 min.", "BoltzTraP2, band interpolation and Boltzmann transport, 2 runs (8 atoms, 10 bands): 2.4 min (6,265 irreducible k-points) and 12 min (13,000 irreducible k-points) on 32 vCPUs (AMD EPYC).", "Together these used 11 vCPU-hours."]}}